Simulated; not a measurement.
{"material": "amorphous Hf₆₇Ti₁₈Al₁₅ oxide", "family": "amorphous high-κ oxides", "design": {"base": "Hf", "second": "Al", "second_percent": 15, "third": "Ti", "third_percent": 18, "fourth": null, "fourth_percent": 0, "nitrogen": 0}, "nominal_atomic_percent": {"Al": 5.13, "Hf": 22.91, "O": 65.81, "Ti": 6.15}, "method": "One cell of this glass, which learned potentials quenched from the melt and DFT then relaxed. One cell's values scatter about the glass's. Springs kept the hot anions from pairing. So fast a quench leaves more disorder than a real glass has, and the composition may really crystallise or unmix. VASP then calculated the cells in r²SCAN+rVV10 at one k-point, without spin. A cell counts as relaxed if no force is over 0.15 eV/Å. A learned potential proposes how the ions follow a strain or a field, and directions in which it slides are pinned. That can leave one cell's modulus a fifth too high. The moduli are Voigt's averages, an upper bound. Neighbours are counted within 1.32 times the cation's usual distance to its three nearest anions, and their means are over the cations. The mean bond length averages each kind of bond's median. The formation energy is from the elements' crystals and molecules, whose runs had their own cutoff and k-meshes, with no correction. The electrons' responses are plain r²SCAN's. The spectrum is of independent electrons on a finer mesh, with the empty bands raised by HSE06's shift. Tauc's line is fitted where α is 30,000 to 200,000 per cm, and no gap is given where it ends well below the cells' lowest transitions. The index is at 633 nm, from ε∞ in a finite field, with that spectrum's dispersion.", "check_against_measurements": {"summary": "Against measurements on dense films and bulk glasses of oxides and oxynitrides, this method's mean error, and its root-mean-square error in a change, were: density 1% low and 5% (45 cases); Young's modulus 18% low and 21% (29 cases); index 1% high and 3% (34 cases); dielectric constant κ 3% low and 37% (76 cases); Tauc gap 13% low and 23% (31 cases, and 1 with no value). Over amorphous materials of all sorts, they were 1% high and 2% for 50 bond lengths, and 1% high and 13% for 53 coordination numbers. No formation energy or thermal conductivity was compared.", "properties": {"density": {"bar": "met", "least_change_taken_as_resolved": "12%"}, "Young's modulus": {"bar": "missed, with an error in a change of 21% (23% among films), against a bar of 11% and 64% for predicting no change", "least_change_taken_as_resolved": "26%"}, "refractive index": {"bar": "missed, with an error in a change of 4.1% among films, against a bar of 3.5% and 19% for predicting no change", "least_change_taken_as_resolved": "7%"}, "dielectric constant κ": {"bar": "missed, with an error in a change of 37% (45% among films), against a bar of 15% and 90% for predicting no change", "least_change_taken_as_resolved": "57%"}, "Tauc gap": {"bar": "missed, with an error in a change of 23%, against a bar of 9% and 39% for predicting no change", "least_change_taken_as_resolved": "26%"}, "mean bond length": {"bar": "missed, with an error in a change of 2.7% among films, against a bar of 2% and 22% for predicting no change", "least_change_taken_as_resolved": "4%"}, "mean coordination number": {"bar": "missed, with an error in a change of 13% (15% among films), against a bar of 10% and 69% for predicting no change", "least_change_taken_as_resolved": "17%"}}}, "atoms_in_the_cell": {"Al": 6, "Hf": 23, "O": 67, "Ti": 6}, "density_g_per_cm3": 7.571, "youngs_modulus_gpa": 128.169, "mean_coordination": 6.114, "mean_bond_length_angstrom": 2.04, "formation_energy_ev_per_atom": -3.568, "static_dielectric_constant": 17.613, "refractive_index": 2.061, "tauc_gap_ev": 4.474, "bulk_modulus_gpa": 144.153, "shear_modulus_gpa": 47.406, "electronic_dielectric_constant": 4.111, "hse06_gap_between_levels_at_gamma_ev": 4.403, "failures": [], "structure_from_the_learned_potential": {"cubic_cell_side_angstrom": 10.749, "positions_angstrom": {"Al": [[10.588, 2.789, 1.658], [7.601, 2.177, 2.609], [9.263, 10.644, 1.64], [5.409, 8.206, 1.362], [8.401, 0.166, 4.603], [3.11, 2.856, 7.044]], "Hf": [[0.524, 8.998, 4.534], [3.771, 10.268, 10.309], [6.672, 1.959, 7.667], [9.447, 3.678, 4.929], [7.114, 10.182, 10.212], [1.61, 8.171, 7.823], [1.836, 0.087, 2.201], [2.169, 2.527, 10.323], [0.435, 1.074, 5.894], [5.297, 0.138, 2.907], [6.972, 5.066, 7.346], [5.858, 7.935, 5.068], [7.183, 5.287, 2.433], [5.513, 2.905, 10.679], [8.535, 8.044, 2.977], [3.404, 6.163, 10.739], [0.31, 5.627, 2.794], [4.966, 8.061, 8.366], [6.694, 5.919, 10.301], [3.669, 10.734, 6.433], [9.068, 7.792, 8.948], [10.62, 0.259, 9.712], [0.837, 8.149, 0.552]], "O": [[10.605, 5.393, 4.849], [8.587, 2.815, 7.989], [10.698, 7.867, 2.544], [4.093, 6.934, 4.681], [8.37, 7.75, 7.004], [1.946, 7.131, 9.758], [9.4, 10.0, 3.365], [6.65, 1.438, 9.67], [5.619, 10.006, 0.884], [1.896, 0.468, 10.051], [5.497, 10.009, 8.972], [0.969, 0.23, 4.023], [7.414, 0.491, 6.486], [10.588, 3.624, 3.245], [8.63, 5.153, 6.205], [10.559, 4.616, 8.932], [6.844, 7.078, 1.295], [3.37, 4.141, 0.002], [1.382, 1.973, 1.583], [6.159, 2.031, 1.636], [1.669, 9.821, 6.327], [2.039, 2.982, 8.422], [5.355, 8.83, 3.104], [6.999, 6.706, 3.893], [9.39, 1.641, 4.876], [4.291, 6.807, 1.802], [9.897, 6.948, 10.69], [6.449, 3.474, 6.394], [5.947, 6.714, 6.807], [0.153, 10.166, 1.087], [1.831, 6.541, 1.517], [7.749, 3.67, 3.524], [5.752, 4.712, 1.02], [3.674, 0.613, 1.895], [7.007, 7.975, 9.549], [10.742, 2.314, 10.159], [2.365, 1.609, 6.04], [9.052, 6.043, 2.579], [10.7, 0.976, 7.861], [9.818, 10.086, 5.909], [9.613, 7.782, 4.766], [8.232, 5.812, 8.961], [4.938, 6.125, 9.314], [2.103, 5.835, 3.877], [4.044, 1.634, 10.247], [0.202, 8.982, 9.377], [2.492, 9.258, 0.9], [3.203, 4.435, 6.252], [5.012, 9.118, 6.508], [9.188, 1.717, 1.982], [4.529, 1.682, 7.326], [10.594, 7.014, 7.802], [8.156, 4.636, 0.554], [2.267, 8.829, 3.454], [0.074, 3.091, 6.361], [8.867, 0.373, 10.663], [0.149, 4.47, 0.984], [8.558, 9.795, 8.583], [8.12, 9.282, 1.358], [1.192, 7.365, 5.828], [6.284, 3.978, 9.066], [3.23, 7.055, 7.342], [4.354, 0.214, 4.627], [3.176, 9.426, 8.461], [7.121, 0.818, 3.592], [4.446, 8.16, 10.488], [7.463, 9.238, 4.89]], "Ti": [[9.731, 5.126, 10.425], [9.909, 6.591, 6.092], [10.351, 2.946, 8.225], [2.805, 6.082, 5.765], [8.274, 9.591, 6.742], [3.04, 7.21, 3.07]]}}, "structure_relaxed_by_dft": {"cubic_cell_side_angstrom": 10.726, "positions_angstrom": {"Al": [[10.564, 2.779, 1.664], [7.583, 2.163, 2.613], [9.244, 10.619, 1.648], [5.404, 8.194, 1.365], [8.383, 0.15, 4.6], [3.093, 2.854, 7.033]], "Hf": [[0.496, 8.972, 4.492], [3.773, 10.254, 10.295], [6.645, 1.972, 7.661], [9.407, 3.668, 4.933], [7.112, 10.159, 10.199], [1.605, 8.165, 7.805], [1.834, 0.078, 2.183], [2.174, 2.518, 10.321], [0.436, 1.063, 5.871], [5.281, 0.158, 2.885], [6.947, 5.063, 7.33], [5.838, 7.936, 5.057], [7.143, 5.26, 2.444], [5.506, 2.899, 10.652], [8.487, 8.006, 2.955], [3.404, 6.153, 10.718], [0.299, 5.609, 2.792], [4.955, 8.048, 8.338], [6.685, 5.93, 10.287], [3.646, 10.712, 6.425], [9.068, 7.767, 8.926], [10.598, 0.266, 9.7], [0.84, 8.121, 0.546]], "O": [[10.589, 5.374, 4.845], [8.583, 2.802, 7.965], [10.676, 7.842, 2.536], [4.058, 6.957, 4.68], [8.368, 7.748, 6.996], [1.962, 7.125, 9.726], [9.376, 9.953, 3.361], [6.649, 1.438, 9.663], [5.605, 9.982, 0.881], [1.889, 0.456, 10.073], [5.497, 9.995, 8.95], [0.949, 0.23, 3.998], [7.395, 0.504, 6.478], [10.549, 3.61, 3.248], [8.612, 5.153, 6.199], [10.541, 4.603, 8.916], [6.846, 7.069, 1.312], [3.378, 4.129, 10.718], [1.388, 1.976, 1.585], [6.133, 2.028, 1.649], [1.664, 9.811, 6.309], [2.009, 2.956, 8.407], [5.361, 8.822, 3.098], [6.964, 6.681, 3.894], [9.358, 1.63, 4.879], [4.291, 6.797, 1.801], [9.885, 6.919, 10.668], [6.47, 3.469, 6.349], [5.94, 6.721, 6.787], [0.151, 10.134, 1.09], [1.827, 6.508, 1.497], [7.726, 3.653, 3.527], [5.728, 4.718, 1.007], [3.67, 0.6, 1.834], [7.014, 7.963, 9.545], [10.72, 2.308, 10.151], [2.363, 1.611, 6.023], [9.018, 6.016, 2.567], [10.69, 0.968, 7.846], [9.786, 10.057, 5.889], [9.568, 7.746, 4.736], [8.212, 5.797, 8.935], [4.943, 6.104, 9.277], [2.095, 5.829, 3.864], [4.04, 1.634, 10.197], [0.206, 8.958, 9.356], [2.502, 9.209, 0.895], [3.199, 4.44, 6.254], [5.01, 9.118, 6.504], [9.168, 1.706, 1.989], [4.523, 1.694, 7.307], [10.588, 6.98, 7.79], [8.117, 4.617, 0.549], [2.249, 8.82, 3.425], [0.085, 3.083, 6.338], [8.852, 0.384, 10.652], [0.148, 4.454, 0.99], [8.563, 9.778, 8.579], [8.088, 9.274, 1.352], [1.179, 7.369, 5.806], [6.259, 3.948, 9.02], [3.222, 7.057, 7.316], [4.32, 0.191, 4.598], [3.17, 9.425, 8.439], [7.11, 0.791, 3.578], [4.457, 8.129, 10.459], [7.445, 9.219, 4.895]], "Ti": [[9.704, 5.095, 10.406], [9.895, 6.576, 6.073], [10.353, 2.937, 8.19], [2.779, 6.078, 5.751], [8.244, 9.589, 6.749], [3.031, 7.201, 3.055]]}}, "run_times": ["melt and quench on the learned potential PET-MAD-S 1.6 (with VASP's single points, to correct its pressure), 6 runs (97 to 102 atoms): 6,847 to 7,904 s each on 4 vCPUs (AMD EPYC, Intel Xeon).", "r²SCAN+rVV10 relaxation in VASP, 6 runs (97 to 102 atoms): 533 to 1,777 s each on 16 vCPUs (AMD EPYC).", "r²SCAN response to a field in VASP, 4 runs (97 to 102 atoms): 1,658 to 2,327 s each on 16 vCPUs (AMD EPYC).", "r²SCAN+rVV10 force constants in VASP, 4 runs (97 to 102 atoms): 585 to 1,063 s each on 16 vCPUs (AMD EPYC, Intel Xeon).", "r²SCAN+rVV10 elastic constants in VASP, 6 runs (97 to 102 atoms): 1,290 to 3,760 s each on 16 vCPUs (AMD EPYC).", "HSE06 levels in VASP, 4 runs (97 to 102 atoms): 203 to 595 s each on 16 vCPUs (AMD EPYC).", "r²SCAN optical spectrum in VASP, 4 runs (97 to 102 atoms): 652 to 1,303 s each on 16 vCPUs (AMD EPYC)."]}